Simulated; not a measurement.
{"formula": "PrRhSi2", "space_group": "Cmcm", "property": "electric field gradients and quadrupole couplings", "method": {"name": "r²SCAN", "program": "our DFT code", "known_error": "In our tests on 74 crystals, 83 quadrupole couplings of various elements lay typically 10% from the measured ones, and within 25% four times in five, though small ones can be far off."}, "notes": ["The gradients are for atoms at rest. Vzz is the tensor's principal value of largest size. A site's number counts its element's sites in the structure's order.", "In our tests on five metals of lanthanides with 4f in the core, each relaxed in both codes, our DFT code's and VASP's gradients at atoms other than the lanthanide and Pt differed by up to a quarter, and small ones and their asymmetries by more.", "The remaining notes are on the crystal's structure and ground state.", "Pr is calculated as trivalent, with its 4f electrons held in the core, so their moment and levels are left out. Its PAW file is pslibrary's, regenerated with an added f projector that was set by agreement with VASP."], "caution": "Some of these results are doubtful; see the notes after them.", "structure": {"cell": {"a": 4.293, "b": 16.811, "c": 4.184}, "sites": [["Pr", "4c", 0, 0.1056, 0.25], ["Rh", "4c", 0, 0.3194, 0.25], ["Si", "4c", 0, 0.4597, 0.25], ["Si", "4c", 0, 0.7507, 0.25]], "relaxed_in": "r²SCAN", "starting_structure": "a calculated one from the Materials Project"}, "values": {"sites": {"Pr": {"Vzz_1e21_V_per_m2": null}, "Rh": {"Vzz_1e21_V_per_m2": 1.28, "asymmetry": 0.31, "Vzz_axis": "along a"}, "Si1": {"Vzz_1e21_V_per_m2": 3.01, "asymmetry": 0.31}, "Si2": {"Vzz_1e21_V_per_m2": -1.87, "asymmetry": 0.71}}}, "ground_state": {"method": "r²SCAN", "program": "our DFT code", "energy_above_hull_meV_per_atom": 1, "magnetic_order_without_4f_moments": "none"}, "notes_on_the_results": {"notes": ["In 10²¹ V/m², Vzz comes out as +4.14 (asymmetry 0.28) at Pr. That isn't given as a value, since the 4f electrons are frozen as a round shell, which leaves out their own gradient.", "At Rh, a coarser mesh of k-points changes the gradient by 11%.", "By Löwdin's projections, Rh's d orbitals hold 8.42 electrons, and dxy + dx²−y² − (dxz + dyz)/2 − dz² is +0.01, with z along the axis of Vzz. These counts move charge from anions to cations, so they compare only between sites with like neighbours, and to about 0.03 electron. A positive imbalance makes Vzz more positive, but uneven p orbitals, which aren't counted, often outweigh it.", "At Si1 and Si2, a coarser mesh of k-points may change the gradient by up to a quarter, or by 0.04 × 10²¹ V/m² where it is small."]}, "run_times": {"this_property": ["Our DFT code, r²SCAN single point with electric field gradients, 2 runs (8 atoms): 9 s (1,200 k-points) and 14 s (2,700 k-points) on 16 vCPUs (AMD EPYC).", "Our DFT code, r²SCAN single point (8 atoms, 576 k-points): 23 s on 4 vCPUs (AMD EPYC).", "Together these used 7.7 vCPU-minutes."]}}